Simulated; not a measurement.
{"formula": "Ba5Ru2O9(O2)", "space_group": "C2/c", "property": "relaxed structure and formation energy", "method": {"name": "r²SCAN", "program": "dft", "known_error": "On oxides and halides in our tests, it missed measured formation enthalpies by 0.07 eV per atom and volumes by 1% on average. Its competing phases and elements may have used one too. Put on one zero, their energies agreed within 0.13 meV per atom in nine of ten, but about one magnetic run in fifty ended in another state."}, "notes": ["A learned potential took the relaxation's first steps, and DFT finished it. No distortion of lower symmetry was looked for, except any that an order of spins or orbitals brings, so the crystal may be unstable against one.", "The hull is built from a list of measured and predicted phases of these elements, in the same method. Most of those were relaxed by a learned potential and then loosely by DFT, which in a few left the potential's cell as it was.", "In our tests the cohesive energies of 22 transition metals missed by 0.4 eV per atom on average, and a compound carries its elements' errors in proportion.", "A label such as Ba1 counts that element's sites, in the structure's order.", "The formation energy is relative to bcc Ba, hcp Ru and O₂ molecules.", "Our list of phases has no other structure of this formula, so none was compared.", "The relaxed crystal is itself among the listed phases, one from the Materials Project.", "Its gap is called direct or indirect in the zone of the magnetic cell, which is twice as large as the crystal's primitive cell and folds its bands.", "The calculation leaves out spin–orbit coupling, which is strong on Ru, and can change or remove the moments, and with them the order and any gap.", "r²SCAN can choose the wrong magnetic order, or give one to a crystal that really has none."], "caution": "Some of these results are doubtful; see the notes after them.", "values": {"formation_energy_eV_per_atom": -2.271, "energy_above_hull_meV_per_atom": 0, "cohesive_energy_eV_per_atom": 5.27, "band_gap_eV": 1.46, "gap_is_direct": false, "least_direct_gap_eV": 1.52, "density_g_per_cm3": 6.34, "volume_Å3_per_atom": 15.5, "magnetic_order": "antiferromagnetic", "kind_of_order_is_decided_in_this_method": true, "net_moment_μB_per_formula_unit": 0.0, "dimensions_of_bonding": 3, "is_polar": false, "nearest_neighbours_Å": {"O–O": 1.49, "Ru–O": 1.88, "Ba–O": 2.59}, "neighbours": {"Ba1": "12 O at 2.92 to 3.16 Å [BaO₁₂ anticuboctahedron]", "Ba2": "11 O at 2.61 to 3.07 Å", "Ba3": "9 O at 2.59 to 3.18 Å", "Ru": "6 O at 1.88 to 2.06 Å [RuO₆ octahedron, angles 80 to 95°]", "O1 and O5": "2 Ru at 2.05 to 2.06 Å (84° apart) and 4 Ba at 2.73 to 3.00 Å", "O2": "1 Ru at 1.88 Å and 5 Ba (1 at 2.61 and 4 at 2.95 to 3.07 Å)", "O3": "1 O at 1.49 Å and 5 Ba (3 at 2.61 to 2.68 and 2 at 3.15 to 3.18 Å)", "O4 and O6": "1 Ru at 1.88 to 1.90 Å and 5 Ba at 2.59 to 3.16 Å"}, "shortest_distances_of_other_pairs_Å": {"Ru–Ru": 2.76, "Ba–Ru": 3.45, "Ba–Ba": 3.45}, "lowest_mixture_of_other_formulas": [{"formula": "Ba5Ru2O10", "space_group": "C222_1", "share_of_atoms": 0.63, "formation_energy_eV_per_atom": -2.357, "structure_is_by_analogy": true}, {"formula": "Ba3Ru2O9", "space_group": "R-3c", "share_of_atoms": 0.259, "formation_energy_eV_per_atom": -2.036, "structure_is_from": "Alexandria"}, {"formula": "BaO2", "space_group": "I4/mmm", "share_of_atoms": 0.111, "formation_energy_eV_per_atom": -2.087, "structure_is_from": "the Materials Project"}], "energy_above_that_mixture_meV_per_atom": -27}, "structure": {"cell": {"a": 5.982, "b": 10.311, "c": 18.093, "beta": 91}, "sites": [["Ba", "4e", 0, 0.1645, 0.25], ["Ba", "8f", -0.001, 0.4995, 0.3613], ["Ba", "8f", 0.0061, 0.165, 0.4833], ["Ru", "8f", 0.0051, 0.1677, 0.6739], ["O", "4e", 0, 0.6837, 0.25], ["O", "8f", 0.0091, 0.011, 0.6206], ["O", "8f", 0.1073, 0.4637, 0.5001], ["O", "8f", 0.2209, 0.2435, 0.8872], ["O", "8f", 0.2214, 0.0955, 0.7526], ["O", "8f", 0.2413, 0.2445, 0.6219]], "relaxed_in": "r²SCAN", "before_relaxation": {"source": "a calculated one from the Alexandria database", "space_group": "C2/c", "cell": {"a": 6.086, "b": 10.483, "c": 18.279, "beta": 91.29}, "sites": [["Ba", "4e", 0, 0.1642, 0.25], ["Ba", "8f", 0, 0.4998, 0.3606], ["Ba", "8f", 0.0068, 0.165, 0.4829], ["Ru", "8f", 0.0068, 0.1678, 0.6732], ["O", "4e", 0, 0.6835, 0.25], ["O", "8f", 0.0133, 0.0107, 0.6204], ["O", "8f", 0.1064, 0.4635, 0.5003], ["O", "8f", 0.217, 0.2438, 0.8891], ["O", "8f", 0.2211, 0.0957, 0.7536], ["O", "8f", 0.2454, 0.2446, 0.6227]]}}, "notes_on_the_results": {"notes": ["The Ba₅Ru₂O₁₀ in the mixture lies 10 meV per atom below a measured form, which is in space group P6_3/mmc (COD 4030644).", "Against the structure on which the magnetic orders were first compared, the lowest one's relaxation strains the crystal by up to 1.6% and shifts atoms by up to 0.11 Å.", "Without a U, the gap in r²SCAN of a compound with moments on an open d shell can be several times too narrow."]}, "run_times": {"relaxation_and_ground_state": ["The learned potential PET-MAD, first guess at the structure, which DFT may not use (36 atoms): 16 s on 4 vCPUs (AMD EPYC).", "r²SCAN single point, 19 runs: from 10 s (36 atoms, 45 k-points, light settings) to 62 s (72 atoms, 32 k-points, spin-polarised) on 16 vCPUs (AMD EPYC), summing to 9.3 min.", "r²SCAN relaxation, 2 runs (spin-polarised): 43 s (36 atoms, 45 k-points, 6 steps) and 80 s (72 atoms, 12 k-points, 7 steps) on 16 vCPUs (AMD EPYC).", "r²SCAN single point with band energies, 2 runs (72 atoms, 32 k-points, spin-polarised): 2.0 min (bands at 30 k-points) and 2.6 min (bands at 49 k-points) on 16 vCPUs (AMD EPYC).", "Together these used 4.3 vCPU-hours."]}}